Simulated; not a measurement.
{"formula": "GePN3", "space_group": "P2_1", "property": "second-order optical susceptibility", "method": {"name": "r²SCAN perturbation theory to third order, for the electrons at low frequency with the ions held", "program": "The DFT code, with our own scripts for the figures over directions", "known_error": "In our tests on 17 crystals with gaps over 1.5 eV in r²SCAN, a main entry was typically 15% from the one measured with infrared light and at worst 3 times it, in NaNO₂, and small entries were far rougher."}, "notes": ["The response has local fields but no excitons, and keeps r²SCAN's own gap, which is about 4.5 eV on its k-mesh, though a mesh can miss the band edges.", "d is half of χ⁽²⁾, in Voigt's notation with x along a, y along b and z normal to both. Symmetry, and Kleinman's at low frequency, gives the entries that aren't listed, and all change sign in the inverted crystal.", "A powder's d is Kurtz and Perry's root mean square over orientations, which ignores phase matching. The largest d is a size, without its sign.", "Miller's ratio is the powder's d over the cube of the mean linear susceptibility.", "The remaining notes are on the crystal's structure and ground state.", "The gap in r²SCAN is typically 20 to 30% too narrow, by our tests."], "values": {"powder_d_pm_per_V": 4.17, "largest_d_with_pump_and_harmonic_polarised_alike_pm_per_V": 6.41, "light_polarised_for_that_d": "at θ = 35° from z and φ = 114° from x", "d_pm_per_V": {"d23": 5.83, "d22": -4.51, "d16": 1.75, "d14": -1.27}, "refractive_indices_for_light_polarised": {"at θ = 88° from z and φ = 0° from x": 2.027, "along b": 2.06, "at θ = 2° from z and φ = 180° from x": 2.171}, "miller_ratio_pm_per_V": 0.11}, "structure": {"cell": {"a": 5.356, "b": 4.762, "c": 5.384, "beta": 119.51}, "sites": [["Ge", "2a", 0.1813, 0, 0.1927], ["P", "2a", 0.4927, 0.511, 0.1578], ["N", "2a", 0.1746, 0.633, 0.0823], ["N", "2a", 0.2664, 0.0923, 0.5392], ["N", "2a", 0.4295, 0.1683, 0.0763]], "relaxed_in": "r²SCAN", "starting_structure": "a calculated one, made by putting other elements into a structure from the Materials Project or the Crystallography Open Database and relaxing it with the learned potential PET-OMat"}, "ground_state": {"method": "r²SCAN", "program": "dft", "energy_above_hull_meV_per_atom": 24, "magnetic_order": "none"}, "run_times": {"this_property": ["r²SCAN DFPT Raman tensors and χ⁽²⁾ with their ground state (10 atoms, 36 k-points, 80-point k-mesh for the density and further k-points of its own for the field's response): 41 s on 16 vCPUs (AMD EPYC)."]}}